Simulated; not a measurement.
{"formula": "Ag2ZnSiS4", "space_group": "Pc", "property": "vacancy", "of": {"defect": "Ag vacancy", "site": ["Ag", "2a", 0.234, 0.3205, 0.7475], "charge": 0}, "method": {"name": "r²SCAN supercell, relaxed in a fixed cell", "program": "dft", "known_error": "In 25 pure metals the vacancy's energy was 0.3 eV from the measured one on average and up to 1.1 eV off, and five vacancies other than O's in compounds with a gap were 0.2 to 1.1 eV too low; no alloy or metallic compound was checked, and of magnetic compounds only two oxides, whose O vacancies were 0.3 and 0.9 eV too high."}, "notes": ["It is in a supercell of 64 atoms that repeats every 12.1 Å.", "In the compound the chemical potential of Ag is at most its element's, and wherever it is lower, the vacancy costs less by as much.", "This functional tends to spread holes that may really be localised, with a distortion and a deep level, and no starting structure was made to localise one.", "Only the neutral defect was calculated, though in a crystal with a gap a charged one may cost less.", "An element's sites are numbered in the order in which the structure lists them.", "The remaining notes are on the crystal's structure and ground state.", "r²SCAN puts Cu's and Ag's filled d levels too high, so such a compound's gap is typically 0.6 to 1.1 eV too narrow, and can close."], "caution": "Some of these results are doubtful; see the notes after them.", "values": {"formation_energy_with_its_atom_put_in_its_element_eV": 1.13, "the_same_with_no_atom_moved_eV": 1.39, "element_as": "fcc Ag (space group Fm-3m)", "change_of_net_moment_muB": null}, "structure": {"cell": {"a": 6.427, "b": 6.553, "c": 10.163, "beta": 128.8}, "sites": [["Ag", "2a", 0, 0.1536, 0], ["Ag", "2a", 0.234, 0.3205, 0.7475], ["Zn", "2a", 0.7418, 0.3142, 0.242], ["Si", "2a", 0.4979, 0.184, 0.4951], ["S", "2a", 0.1529, 0.1994, 0.4816], ["S", "2a", 0.4096, 0.3156, 0.2733], ["S", "2a", 0.6124, 0.1265, 0.0075], ["S", "2a", 0.8166, 0.3406, 0.7188]], "relaxed_in": "r²SCAN", "starting_structure": "a calculated one from the Materials Project"}, "ground_state": {"method": "r²SCAN", "program": "dft", "energy_above_hull_meV_per_atom": 0, "magnetic_order": "none"}, "notes_on_the_results": {"notes": ["Of the sites that DFT relaxed, the cheapest is Ag2.", "Relaxing moves the nearest atoms: 4 S by 0.16 Å inwards on average.", "It has no moment in this cell, where both spins share an odd number of electrons equally, though a lone vacancy would have at least one unpaired. The crystal's gap in r²SCAN is 2.25 eV, and the vacancy leaves 1.0 holes in the valence band or near it. Electrons or holes crowd the band of so small a cell, and an estimate of that, 0.11 eV, has been taken off the energy. Even so, the vacancy's energy can lie 0.5 eV from a lone one's.", "A learned potential (PET-OMat) gave DFT its first guesses, and found no other low minimum by pushing the atoms around this vacancy. Also relaxed: Ag1, at the same energy (its largest move is S's 0.21 Å)."]}, "run_times": {"this_property": ["The learned potential PET-OMat, relaxations of a supercell with a vacancy (63 atoms, 2 defect positions): 59 s on 16 vCPUs (AMD EPYC).", "r²SCAN relaxation in a fixed cell, 3 runs (4 k-points): from 25 s to 69 s (both of those: 63 atoms, 4 steps) on 16 vCPUs (AMD EPYC), summing to 2.1 min.", "r²SCAN single point, 8 runs (63 atoms): from 14 s (4 k-points) to 48 s (16 k-points) on 16 vCPUs (AMD EPYC), summing to 3.8 min.", "r²SCAN single point, 2 runs (16 atoms): 10 s (16 k-points) and 20 s (64 k-points) on 4 vCPUs (AMD EPYC).", "Together these used 1.9 vCPU-hours.", "Its runs, timed or not, include those on the perfect crystal, but not any shared ones behind its element's energy."]}}